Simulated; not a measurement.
{"formula": "RbZn4(BO3)3", "space_group": "P2/c", "property": "point defect", "of": {"defect": "Rb vacancy"}, "method": {"name": "DD-RSH-CAM supercell at one k-point, with the atoms held where r²SCAN left them after a search in PBEsol, and corrected for its size", "program": "VASP 6.6.1, with our DFT code for the band gap and the permittivities, and pydefect 0.10.1 for the correction"}, "notes": ["Charges from +1 to −1 were calculated, in a supercell of 68 atoms whose images lie 8.5 Å apart. There, at one mean-value k-point, away from Γ, VASP relaxed five defect structures with PBEsol, and then, with r²SCAN, the best at each charge that the defect held. A relaxation stops, often at its first step in the second functional, once it is predicted to gain under 4 meV more in the first or 8 meV in the second, and that gain is counted. One that runs out of steps may have up to 50 meV left. The size correction (after Kumagai and Oba) uses a static permittivity of 6.7 to 8.2 by axis.", "In our tests on nine oxides of Zn, Cd or main-group metals, DD-RSH-CAM's gap was always wider than the measured one, by 0.7 eV on average. So this gap may be too wide, and levels may lie nearer one edge or both than is given.", "The remaining notes are on the crystal's structure and ground state.", "The gap in r²SCAN is typically 20 to 30% too narrow, by our tests."], "caution": "Some of these results are doubtful; see the notes after them.", "structure": {"cell": {"a": 6.854, "b": 5, "c": 12.696, "beta": 92.46}, "sites": [["Rb", "2e", 0, 0.2289, 0.25], ["Zn", "4g", 0.209, 0.3348, 0.5609], ["Zn", "4g", 0.487, 0.1494, 0.1246], ["B", "2f", 0.5, 0.6538, 0.25], ["B", "4g", 0.1897, 0.1531, 0.9535], ["O", "2f", 0.5, 0.3773, 0.25], ["O", "4g", 0.0436, 0.2525, 0.8914], ["O", "4g", 0.2628, 0.1057, 0.4381], ["O", "4g", 0.2737, 0.2956, 0.0378], ["O", "4g", 0.4065, 0.2087, 0.669]], "relaxed_in": "r²SCAN", "starting_structure": "a measured one from the Crystallography Open Database"}, "values": {"host_band_gap_eV": 7.3, "stable_charges": [0, -1], "further_charges_may_be_stable": true, "transition_levels": [{"charges": "0/-1", "above_valence_band_eV": 2.42, "below_conduction_band_eV": 4.88}]}, "ground_state": {"method": "r²SCAN", "program": "our DFT code", "energy_above_hull_meV_per_atom": 4, "magnetic_order": "none"}, "notes_on_the_results": {"notes": ["VASP then ran DD-RSH-CAM on two of the defect's structures and on the perfect cell, with the atoms held. Those are the states that were stable in r²SCAN or might become so, and the hybrid hasn't tested any other charge. The valence-band top is the perfect cell's highest level, moved by r²SCAN's step from its k-point to the true top, and the gap of 7.3 eV is DD-RSH-CAM's by our DFT code. DD-RSH-CAM's share of exact exchange falls from 100% at short range to 36% at long range, which is the inverse of the crystal's electronic permittivity, and is half way between at 0.3 Å.", "As the Fermi level rises through the gap, the defect's charge goes from 0 to −1. (0/−1) lies 2.42 eV above the valence-band top and 4.88 eV below the conduction-band bottom. No positive state was found to be stable in the gap (but no starting structure put a second hole into the first one's distortion).", "Counting from the valence-band top, the study from r²SCAN's energies, in HSE06's gap of 4.8 eV, has (0/−1) at 1.26 eV. That puts (0/−1) 3.50 eV below HSE06's conduction-band bottom. That study's energy at a charge of 0 isn't plain r²SCAN's, whose self-interaction tends to spread a carrier. The trapped hole's energy is taken from its orbital, as calculated in the same structure without that carrier.", "At a charge of −1, its 10 nearest O (at first 2.99 to 3.51 Å away) move about 0.1 Å outwards, its 2 nearest B (at first 3.42 Å away) move about 0.05 Å outwards, and its 2 nearest Zn (at first 3.59 Å away) move about 0.05 Å inwards. At a charge of 0, with one unpaired electron and 82% of the atoms' spin on one O, its 10 nearest O (at first 2.99 to 3.51 Å away) move about 0.1 Å outwards, its 2 nearest B (at first 3.42 Å away) move about 0.05 Å outwards, and its 2 nearest Zn (at first 3.59 Å away) move about 0.05 Å inwards.", "At a charge of 0, DD-RSH-CAM leaves a force of 2.0 eV/Å, net of any in the perfect cell, on an atom, so that state might gain up to some tenths of an eV by relaxing. With self-interaction taken out, the study in r²SCAN traps a hole 1.26 eV from the valence-band top, at a charge of 0. Methods can differ by half an eV or more on such a carrier, even on one structure."], "on_the_method": {"known_error": "This sort of defect wasn't checked systematically, but donors' levels deeper than 0.1 eV were 0.4 eV from measured ones on average, and anion vacancies' 0.2 eV."}}, "run_times": {"this_property": ["Our DFT code, r²SCAN DFPT permittivity and Born charges with their ground state (34 atoms, 24 k-points, further k-points of its own for the field's response): 67 s on 16 vCPUs (Intel Xeon).", "Our DFT code, RPA@r²SCAN dielectric matrix at one q-point with its ground state (34 atoms, 2 k-points, 1,813 empty bands, 150 eV screening cutoff): 2.0 min on 16 vCPUs (Intel Xeon).", "Our DFT code, DD-RSH-CAM single point (34 atoms, 18 k-points): 2.5 min on 16 vCPUs (Intel Xeon).", "Our DFT code, DD-RSH-CAM's screened stand-in single point with band energies (34 atoms, 18 k-points, bands at 1 k-point): 3.0 min on 16 vCPUs (Intel Xeon).", "Our DFT code, r²SCAN single point (34 atoms, 24 k-points): 45 s on 4 vCPUs (Intel Xeon).", "Our DFT code, HSE06 single point with band energies (34 atoms, 18 k-points, bands at 1 k-point): 2.6 min on 16 vCPUs (Intel Xeon).", "Our DFT code, r²SCAN single point with band energies (34 atoms, 50 k-points, bands at 4 k-points): 18 s on 16 vCPUs (Intel Xeon).", "Our DFT code, r²SCAN DFPT Γ-point phonons, permittivity and Born charges with their ground state (34 atoms, 24 k-points, further k-points of its own for the field's response): 3.3 min on 16 vCPUs (Intel Xeon).", "pydefect, finite-size charge corrections, 14 runs: 2 to 5 s each on 4 vCPUs (AMD EPYC), summing to 39 s.", "Its runs, timed or not, include those on the perfect crystal, and the semilocal search for the defect's structures."]}}